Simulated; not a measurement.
{"material": "amorphous Ti₀.₆Ga₀.₄O₁.₃₁N₀.₃₃ on GaN", "family": "amorphous insulators on GaN and silicon carbide", "design": {"channel": "GaN", "host": "Ti", "guest": "Ga", "share": 0.4, "nitrogen": 0.2}, "what": "one cell of amorphous Ti₀.₆Ga₀.₄O₁.₃₁N₀.₃₃", "formula": "Ga17Ti26N15O55", "method": "Quenched from the melt with the learned potential PET-MAD, which also gave the vibrations, and relaxed with its cell in r²SCAN (our DFT code). The gap with vibrations is from one snapshot, so its difference from the gap at rest is noisy. A gap is at Γ. It passes over one filled level for every 20 anions, and up to as many empty ones that are spread over fewer than ten atoms. The optical permittivity is from r²SCAN in VASP.", "check_against_measurements": {"summary": "Barriers for holes were compared with 18 photoemission values from three groups, mostly of simple oxides on GaN. A change of insulator within one group's values was 0.63 eV off, against 1.03 eV for predicting no change, but among the metal oxides alone it was hardly better than predicting no change. Barriers for electrons failed the same check (1.6 eV off, no better than no change), and oxynitrides, the interface's own dipole and the other properties are unchecked.", "properties": {"barrier for holes": {"bar": "missed, with an error in a change of 0.63 eV, where 0.5 was allowed and predicting no change gives 1.03", "least_change_taken_as_resolved": "0.65 eV"}}, "failed": {"barrier for electrons": "an error in a change of 1.63 eV, against a bar of 0.50 and 1.60 for predicting no change"}}, "known_limit": "Against 12 measured cases on GaN and SiC, ten of this method's conduction edges were within about 0.8 eV, as often high as low. MgO's was about 3 eV too low, and that of an oxide of Al and Ti 1.5 eV too high. So a change in the barrier for electrons between insulators was no better than predicting none.", "caveats": ["By our own rule, a cell is partly crystallised if its cations' strongest Bragg peak is over half a perfect crystal's. Glassy ones have 0.15 to 0.4 of it, and some lie between.", "The hybrid's gaps of these glasses can miss those of real films by about 2 eV either way. Silica's is 9.9 eV against a measured 8.9 (Afanas'ev and Stesmans, 2000), and MgO's barriers on GaN are 2.3 eV for holes and 0.1 for electrons, against a measured 1.2 and 2.8 (Supardan and colleagues, 2019)."], "quench_ps": 14.7, "partly_crystallised": false, "density_g_cm3": 4.305, "optical_permittivity_zz": 5.201, "gap_ev": {"r2scan": 2.699, "hse06": 3.701, "dielectric_dependent_pbe0": 3.969, "dielectric_dependent_pbe0_with_vibrations": 3.894}, "cations": {"Ga": {"anions_around": 4.353, "median_bond_angstrom": 1.902}, "Ti": {"anions_around": 5.462, "median_bond_angstrom": 1.966}}, "largest_force_left_ev_angstrom": 0.041, "structure_from_learned_potential": {"lattice_angstrom": [[11.07, 0.0, 0.0], [0.0, 11.07, 0.0], [0.0, 0.0, 11.07]], "sites_fractional": [["O", 0.9625, 0.0011, 0.6529], ["O", 0.6367, 0.8658, 0.4202], ["Ti", 0.4352, 0.3262, 0.5406], ["Ti", 0.6379, 0.291, 0.3004], ["Ga", 0.5931, 0.5596, 0.8534], ["O", 0.3158, 0.2218, 0.4712], ["N", 0.553, 0.2477, 0.896], ["Ti", 0.1124, 0.7027, 0.717], ["Ga", 0.2155, 0.5318, 0.4991], ["N", 0.5041, 0.3789, 0.3377], ["Ga", 0.0859, 0.8024, 0.4264], ["O", 0.2376, 0.5995, 0.65], ["O", 0.1117, 0.0296, 0.8997], ["Ga", 0.8556, 0.4072, 0.0306], ["Ga", 0.0855, 0.3211, 0.8926], ["Ga", 0.9694, 0.618, 0.9438], ["Ti", 0.7144, 0.7565, 0.3056], ["O", 0.8385, 0.5804, 0.0473], ["Ga", 0.0529, 0.4351, 0.2609], ["O", 0.9672, 0.4951, 0.3905], ["N", 0.5782, 0.664, 0.2469], ["O", 0.3182, 0.8154, 0.2608], ["Ti", 0.1949, 0.6715, 0.2145], ["Ti", 0.395, 0.3094, 0.9409], ["O", 0.8394, 0.1369, 0.4839], ["N", 0.095, 0.2253, 0.7509], ["O", 0.374, 0.4798, 0.4854], ["Ga", 0.7372, 0.8959, 0.0016], ["O", 0.5051, 0.0107, 0.8232], ["O", 0.7905, 0.6011, 0.2816], ["O", 0.5804, 0.1853, 0.1778], ["N", 0.7752, 0.8686, 0.1786], ["Ti", 0.1833, 0.2769, 0.6106], ["O", 0.8394, 0.5364, 0.6144], ["O", 0.2741, 0.0299, 0.7197], ["Ti", 0.816, 0.9689, 0.7267], ["Ti", 0.6158, 0.7396, 0.5567], ["N", 0.9623, 0.919, 0.3987], ["O", 0.4024, 0.3567, 0.0891], ["O", 0.4433, 0.482, 0.8457], ["N", 0.4068, 0.9895, 0.4065], ["O", 0.1884, 0.6546, 0.3921], ["Ga", 0.3565, 0.3946, 0.2429], ["Ti", 0.8748, 0.6984, 0.6342], ["O", 0.5216, 0.9448, 0.1848], ["O", 0.0739, 0.7842, 0.2474], ["N", 0.8552, 0.9296, 0.885], ["O", 0.6206, 0.8131, 0.9215], ["Ti", 0.5538, 0.0122, 0.4854], ["Ti", 0.1041, 0.0618, 0.7321], ["O", 0.0903, 0.2331, 0.0393], ["O", 0.6936, 0.3874, 0.1395], ["Ti", 0.5609, 0.1539, 0.7416], ["O", 0.3124, 0.1597, 0.9495], ["O", 0.7221, 0.4638, 0.8544], ["N", 0.9532, 0.6743, 0.781], ["O", 0.7821, 0.7057, 0.4731], ["Ga", 0.4547, 0.6496, 0.1279], ["Ga", 0.9465, 0.9039, 0.2297], ["O", 0.5712, 0.6743, 0.7262], ["Ga", 0.3568, 0.8225, 0.4248], ["N", 0.9677, 0.4427, 0.8964], ["O", 0.3724, 0.8197, 0.8524], ["Ti", 0.3668, 0.9612, 0.2021], ["N", 0.142, 0.1135, 0.534], ["O", 0.6152, 0.1483, 0.4117], ["O", 0.4567, 0.7064, 0.4762], ["O", 0.5691, 0.5911, 0.0197], ["O", 0.8029, 0.1275, 0.233], ["O", 0.1068, 0.5539, 0.1549], ["O", 0.3065, 0.6967, 0.0669], ["Ti", 0.2299, 0.7649, 0.9339], ["Ti", 0.301, 0.0409, 0.548], ["Ti", 0.2999, 0.4895, 0.7753], ["Ti", 0.1916, 0.1962, 0.3425], ["N", 0.0132, 0.0154, 0.1146], ["O", 0.29, 0.9463, 0.0374], ["Ga", 0.9989, 0.92, 0.9658], ["Ti", 0.5262, 0.8335, 0.7933], ["O", 0.2229, 0.876, 0.5092], ["Ga", 0.6929, 0.5605, 0.1396], ["O", 0.0272, 0.7237, 0.5663], ["Ga", 0.6681, 0.0281, 0.1969], ["O", 0.4594, 0.1054, 0.6033], ["O", 0.7481, 0.3609, 0.4204], ["O", 0.9382, 0.3531, 0.1753], ["Ga", 0.8552, 0.443, 0.7594], ["Ti", 0.6579, 0.2197, 0.0267], ["O", 0.2578, 0.1018, 0.2135], ["Ti", 0.8165, 0.52, 0.4331], ["O", 0.6751, 0.0523, 0.0241], ["N", 0.1999, 0.3502, 0.2904], ["O", 0.7574, 0.8214, 0.6663], ["O", 0.1968, 0.6236, 0.8604], ["O", 0.8457, 0.3061, 0.6676], ["O", 0.3576, 0.5648, 0.245], ["O", 0.0295, 0.1653, 0.319], ["Ti", 0.1677, 0.0915, 0.0573], ["O", 0.5329, 0.8772, 0.6214], ["O", 0.2389, 0.3911, 0.8946], ["O", 0.0616, 0.7641, 0.9998], ["Ti", 0.9803, 0.0658, 0.4685], ["Ti", 0.5003, 0.5593, 0.3863], ["Ga", 0.3471, 0.0086, 0.8774], ["O", 0.1186, 0.4041, 0.5409], ["O", 0.1493, 0.8394, 0.7868], ["O", 0.6219, 0.5618, 0.4896], ["Ti", 0.7448, 0.2408, 0.5673], ["O", 0.5809, 0.3006, 0.6225], ["N", 0.3292, 0.3474, 0.674], ["N", 0.7037, 0.0958, 0.687], ["O", 0.8291, 0.2367, 0.0103], ["Ti", 0.9312, 0.1812, 0.1554]]}, "structure_after_r2scan": {"lattice_angstrom": [[11.291, 0.111, -0.045], [0.111, 11.068, 0.255], [-0.045, 0.255, 10.872]], "sites_fractional": [["O", 0.9647, 0.9999, 0.658], ["O", 0.6313, 0.8624, 0.4233], ["Ti", 0.4348, 0.3143, 0.5423], ["Ti", 0.6385, 0.2969, 0.2971], ["Ga", 0.5895, 0.5492, 0.8569], ["O", 0.3096, 0.2179, 0.4738], ["N", 0.5473, 0.2464, 0.8934], ["Ti", 0.1142, 0.7015, 0.7039], ["Ga", 0.2157, 0.5214, 0.4878], ["N", 0.5034, 0.378, 0.3392], ["Ga", 0.0941, 0.8069, 0.4207], ["O", 0.232, 0.5909, 0.6394], ["O", 0.1245, 0.0105, 0.9066], ["Ga", 0.8486, 0.4119, 0.0271], ["Ga", 0.0836, 0.3218, 0.8893], ["Ga", 0.9675, 0.6202, 0.9415], ["Ti", 0.7051, 0.7571, 0.3065], ["O", 0.8335, 0.5857, 0.0404], ["Ga", 0.05, 0.4387, 0.2562], ["O", 0.9621, 0.4903, 0.3884], ["N", 0.5722, 0.6669, 0.2454], ["O", 0.3247, 0.8169, 0.2628], ["Ti", 0.1928, 0.679, 0.207], ["Ti", 0.3907, 0.3059, 0.9385], ["O", 0.8393, 0.1366, 0.4883], ["N", 0.0958, 0.2149, 0.7566], ["O", 0.3742, 0.4747, 0.4852], ["Ga", 0.7376, 0.8983, 0.0042], ["O", 0.504, 0.0103, 0.8272], ["O", 0.7829, 0.6018, 0.2794], ["O", 0.5879, 0.1917, 0.1748], ["N", 0.7749, 0.8707, 0.1837], ["Ti", 0.1877, 0.2697, 0.617], ["O", 0.8361, 0.5386, 0.618], ["O", 0.2797, 0.032, 0.7209], ["Ti", 0.8191, 0.9645, 0.7252], ["Ti", 0.6147, 0.7351, 0.562], ["N", 0.9682, 0.9245, 0.4023], ["O", 0.3964, 0.3526, 0.0881], ["O", 0.442, 0.4793, 0.8404], ["N", 0.4067, 0.9883, 0.4119], ["O", 0.1895, 0.6539, 0.3861], ["Ga", 0.3554, 0.3973, 0.2421], ["Ti", 0.8784, 0.7004, 0.6264], ["O", 0.5282, 0.9541, 0.1946], ["O", 0.0766, 0.7946, 0.2435], ["N", 0.8566, 0.9252, 0.8883], ["O", 0.6226, 0.8166, 0.9281], ["Ti", 0.5545, 0.0111, 0.4873], ["Ti", 0.1088, 0.0518, 0.732], ["O", 0.0914, 0.2296, 0.0386], ["O", 0.6956, 0.3939, 0.1436], ["Ti", 0.5607, 0.1519, 0.7428], ["O", 0.3073, 0.1626, 0.9445], ["O", 0.7205, 0.4528, 0.8639], ["N", 0.9618, 0.6775, 0.7741], ["O", 0.7804, 0.7044, 0.4681], ["Ga", 0.4497, 0.6556, 0.1256], ["Ga", 0.9398, 0.9089, 0.2343], ["O", 0.5753, 0.675, 0.7334], ["Ga", 0.3579, 0.8206, 0.4301], ["N", 0.9654, 0.4443, 0.8946], ["O", 0.3712, 0.8267, 0.857], ["Ti", 0.3748, 0.9671, 0.2122], ["N", 0.1421, 0.1087, 0.5377], ["O", 0.6192, 0.1435, 0.4091], ["O", 0.4578, 0.703, 0.4858], ["O", 0.5624, 0.5908, 0.019], ["O", 0.8088, 0.1222, 0.2323], ["O", 0.103, 0.5635, 0.1525], ["O", 0.3018, 0.705, 0.0639], ["Ti", 0.2234, 0.7665, 0.9202], ["Ti", 0.3033, 0.0405, 0.5489], ["Ti", 0.3003, 0.486, 0.7675], ["Ti", 0.1864, 0.1998, 0.3441], ["N", 0.0109, 0.0186, 0.1158], ["O", 0.3039, 0.9588, 0.0508], ["Ga", 0.998, 0.9209, 0.9725], ["Ti", 0.5247, 0.8345, 0.8004], ["O", 0.2245, 0.8733, 0.5093], ["Ga", 0.6898, 0.5664, 0.137], ["O", 0.0259, 0.7188, 0.5536], ["Ga", 0.6722, 0.0327, 0.1998], ["O", 0.4618, 0.1112, 0.5992], ["O", 0.7449, 0.3621, 0.4208], ["O", 0.941, 0.356, 0.1697], ["Ga", 0.8505, 0.4382, 0.7614], ["Ti", 0.6594, 0.2218, 0.0205], ["O", 0.2524, 0.1022, 0.2212], ["Ti", 0.8152, 0.5187, 0.4327], ["O", 0.6781, 0.0561, 0.0215], ["N", 0.1989, 0.3579, 0.2935], ["O", 0.7628, 0.8206, 0.6624], ["O", 0.2047, 0.6268, 0.8522], ["O", 0.8411, 0.3029, 0.6722], ["O", 0.3575, 0.5663, 0.2433], ["O", 0.0285, 0.1718, 0.3212], ["Ti", 0.1685, 0.0867, 0.0625], ["O", 0.5356, 0.8778, 0.6267], ["O", 0.2331, 0.3931, 0.8889], ["O", 0.0641, 0.7618, 0.9943], ["Ti", 0.9812, 0.0681, 0.4718], ["Ti", 0.4981, 0.559, 0.3897], ["Ga", 0.3508, 0.0108, 0.8848], ["O", 0.1205, 0.3989, 0.5458], ["O", 0.1509, 0.8405, 0.7662], ["O", 0.6218, 0.5631, 0.4909], ["Ti", 0.7451, 0.2394, 0.569], ["O", 0.5827, 0.2976, 0.6195], ["N", 0.3343, 0.336, 0.6783], ["N", 0.7025, 0.0911, 0.6917], ["O", 0.8287, 0.241, 0.0093], ["Ti", 0.9318, 0.1833, 0.1527]]}, "run_times": ["r²SCAN and HSE06 on the channel's crystal in our DFT code (4 atoms): 11 s on 16 vCPUs (Intel Xeon).", "melt, quench and vibrations of the glass with PET-MAD, 6 runs (113 atoms): 3,117 to 3,287 s each on 4 vCPUs (AMD EPYC).", "r²SCAN relaxation of the glass in our DFT code, 6 runs (113 atoms): 217 to 838 s each on 16 vCPUs (AMD EPYC, Intel Xeon).", "levels of the glass in our DFT code, once with HSE06 and twice with dielectric-dependent PBE0, 6 runs (113 atoms): 338 to 875 s each on 16 vCPUs (AMD EPYC, Intel Xeon).", "melt and quench of the insulator on the channel with PET-MAD, 10 runs (295 atoms): 1,272 to 5,015 s each on 16 vCPUs (AMD EPYC).", "r²SCAN relaxation of the stack in our DFT code, 10 runs (385 atoms): 365 to 771 s each on 16 vCPUs (AMD EPYC, Intel Xeon)."]}